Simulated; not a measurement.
{"formula": "YCu4Au", "space_group": "F-43m", "property": "Mössbauer parameters", "of": {"nucleus": "197Au"}, "method": {"name": "r²SCAN", "program": "dft", "known_error": "In our tests on ten salts, and no alloy, its splittings missed the measured ones by 0.4 mm/s on average, and by as much where they were small."}, "notes": ["The parameters are for atoms at rest. They are calculated with harder PAW data than usual. Velocities are for the γ ray of 77.3 keV.", "The line was fitted to shifts from −1.47 to +2.45 mm/s, so one outside that range may be further off.", "The values leave out spin–orbit coupling."], "values": {"sites": {"Au": {"isomer_shift_mm_per_s": null, "quadrupole_splitting_mm_per_s": 0}}}, "structure": {"cell": {"a": 7.068}, "sites": [["Y", "4a", 0, 0, 0], ["Cu", "16e", 0.624, 0.624, 0.624], ["Au", "4c", 0.25, 0.25, 0.25]], "relaxed_in": "r²SCAN", "starting_structure": "a calculated one from the Open Quantum Materials Database"}, "ground_state": {"method": "r²SCAN", "program": "dft", "energy_above_hull_meV_per_atom": 0, "magnetic_order": "none"}, "notes_on_the_results": {"notes": ["At Au the isomer shift comes out as +2.57 mm/s.", "By Löwdin's projections, Au's d orbitals hold 9.66 electrons. These counts move charge from anions to cations, so they compare only between sites with like neighbours, and to about 0.03 electron.", "The isomer shift is against a source in Pt, from the density at the nucleus by a straight line that is fitted to the measured shifts of 12 sites. It misses those by nearly a fifth of their range, so the shift isn't given as a value."]}, "run_times": {"this_property": ["r²SCAN single point with electric field gradients, 2 runs (6 atoms, 800 eV cutoff): 33 s (13×13×13 k-mesh) and 58 s (17×17×17 k-mesh) on 4 vCPUs (AMD EPYC).", "r²SCAN single point (6 atoms, 1,024 k-points): 10 s on 4 vCPUs (AMD EPYC).", "Together these used 6.7 vCPU-minutes."]}}